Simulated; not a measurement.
{"material": "amorphous Al₀.₇Ge₀.₃O₁.₆₅ on 4H-SiC", "family": "amorphous insulators on GaN and silicon carbide", "design": {"channel": "4H-SiC", "host": "Al", "guest": "Ge", "share": 0.3, "nitrogen": 0}, "what": "one periodic stack of amorphous Al₀.₇Ge₀.₃O₁.₆₅ and 4H-SiC(0001), with two interfaces", "formula": "Al30C120Ge13H24O83Si120", "method": "Quenched from the melt with the learned potential PET-MAD, and partly relaxed in r²SCAN with the channel's inner planes held. The barriers use this stack's line-up, HSE06 edges for the channel, and dielectric-dependent PBE0 edges for the vibrating glass. The channel is two mirrored halves, whose backs are capped with hydrogen and face each other across a gap.", "check_against_measurements": {"summary": "Barriers for holes were compared with 18 photoemission values from three groups, mostly of simple oxides on GaN. A change of insulator within one group's values was 0.63 eV off, against 1.03 eV for predicting no change, but among the metal oxides alone it was hardly better than predicting no change. Barriers for electrons failed the same check (1.6 eV off, no better than no change), and oxynitrides, the interface's own dipole and the other properties are unchecked.", "properties": {"barrier for holes": {"bar": "missed, with an error in a change of 0.63 eV, where 0.5 was allowed and predicting no change gives 1.03", "least_change_taken_as_resolved": "0.65 eV"}}, "failed": {"barrier for electrons": "an error in a change of 1.63 eV, against a bar of 0.50 and 1.60 for predicting no change"}}, "known_limit": "Against 12 measured cases on GaN and SiC, ten of this method's conduction edges were within about 0.8 eV, as often high as low. MgO's was about 3 eV too low, and that of an oxide of Al and Ti 1.5 eV too high. So a change in the barrier for electrons between insulators was no better than predicting none.", "caveats": ["By our own rule, a cell is partly crystallised if its cations' strongest Bragg peak is over half a perfect crystal's. Glassy ones have 0.15 to 0.4 of it, and some lie between.", "The hybrid's gaps of these glasses can miss those of real films by about 2 eV either way. Silica's is 9.9 eV against a measured 8.9 (Afanas'ev and Stesmans, 2000), and MgO's barriers on GaN are 2.3 eV for holes and 0.1 for electrons, against a measured 1.2 and 2.8 (Supardan and colleagues, 2019)."], "against_photoemission": "This very pair wasn't compared. In the check's Al₂O₃ on 4H-SiC, the insulator's conduction edge over the channel's valence edge is 0.82 eV below one group's measured value, and the barrier for holes is 0.71 eV above one group's measured value. This design may miss by another amount.", "quench_ps": 13.8, "partly_crystallised": false, "strongest_bragg_peak_of_the_cations": 0.242, "barriers_ev": {"electrons": 0.968, "holes": 2.55}, "r2scan_gap_at_one_k_point_ev": 0.036, "largest_force_left_ev_angstrom": 0.04, "structure_from_learned_potential": {"lattice_angstrom": [[9.228, 5.328, 0.0], [-9.228, 5.328, 0.0], [0.0, 0.0, 45.908]], "sites_fractional": [["Si", 0.9948, 0.4932, 0.5968], ["Si", 0.1681, 0.8303, 0.5972], ["Si", 0.9969, 0.9997, 0.5986], ["Si", 0.1561, 0.3281, 0.5992], ["Si", 0.329, 0.663, 0.5987], ["Si", 0.3253, 0.1594, 0.5987], ["Si", 0.5009, 0.504, 0.6003], ["Si", 0.6646, 0.8358, 0.5972], ["Si", 0.4944, 0.9965, 0.5964], ["Si", 0.6616, 0.3268, 0.5951], ["Si", 0.8367, 0.6657, 0.596], ["Si", 0.8269, 0.1646, 0.596], ["C", 0.162, 0.6608, 0.5836], ["C", 0.3303, 0.9984, 0.5827], ["C", 0.1631, 0.1658, 0.5843], ["C", 0.33, 0.4957, 0.5856], ["C", 0.4949, 0.8296, 0.5834], ["C", 0.4944, 0.3319, 0.5854], ["C", 0.667, 0.6668, 0.5844], ["C", 0.8323, 0.0001, 0.5833], ["C", 0.6609, 0.1612, 0.5818], ["C", 0.83, 0.496, 0.5825], ["C", 0.0009, 0.8345, 0.5838], ["C", 0.9956, 0.3302, 0.5826], ["Si", 0.1659, 0.6654, 0.5425], ["Si", 0.3327, 1.0, 0.5421], ["Si", 0.166, 0.1667, 0.5429], ["Si", 0.3327, 0.4988, 0.5434], ["Si", 0.4987, 0.8325, 0.5425], ["Si", 0.4981, 0.3333, 0.5431], ["Si", 0.6663, 0.6664, 0.5428], ["Si", 0.8336, 0.0001, 0.5424], ["Si", 0.6656, 0.1654, 0.5415], ["Si", 0.8331, 0.4994, 0.5418], ["Si", 0.0004, 0.8341, 0.5425], ["Si", 0.9997, 0.333, 0.542], ["C", 0.1667, 0.5, 0.5285], ["C", 0.3333, 0.8333, 0.5285], ["C", 0.1667, 1.0, 0.5285], ["C", 0.3333, 0.3333, 0.5285], ["C", 0.5, 0.6667, 0.5285], ["C", 0.5, 0.1667, 0.5285], ["C", 0.6667, 0.5, 0.5285], ["C", 0.8333, 0.8333, 0.5285], ["C", 0.6667, 1.0, 0.5285], ["C", 0.8333, 0.3333, 0.5285], ["C", 0.0, 0.6667, 0.5285], ["C", 0.0, 0.1667, 0.5285], ["Si", 0.1667, 0.5, 0.4872], ["Si", 0.3333, 0.8333, 0.4872], ["Si", 0.1667, 1.0, 0.4872], ["Si", 0.3333, 0.3333, 0.4872], ["Si", 0.5, 0.6667, 0.4872], ["Si", 0.5, 0.1667, 0.4872], ["Si", 0.6667, 0.5, 0.4872], ["Si", 0.8333, 0.8333, 0.4872], ["Si", 0.6667, 1.0, 0.4872], ["Si", 0.8333, 0.3333, 0.4872], ["Si", 0.0, 0.6667, 0.4872], ["Si", 0.0, 0.1667, 0.4872], ["C", 0.1667, 0.6667, 0.4735], ["C", 0.3333, 0.0, 0.4735], ["C", 0.1667, 0.1667, 0.4735], ["C", 0.3333, 0.5, 0.4735], ["C", 0.5, 0.8333, 0.4735], ["C", 0.5, 0.3333, 0.4735], ["C", 0.6667, 0.6667, 0.4735], ["C", 0.8333, 0.0, 0.4735], ["C", 0.6667, 0.1667, 0.4735], ["C", 0.8333, 0.5, 0.4735], ["C", 0.0, 0.8333, 0.4735], ["C", 0.0, 0.3333, 0.4735], ["Si", 0.1667, 0.6667, 0.4324], ["Si", 0.3333, 0.0, 0.4324], ["Si", 0.1667, 0.1667, 0.4324], ["Si", 0.3333, 0.5, 0.4324], ["Si", 0.5, 0.8333, 0.4324], ["Si", 0.5, 0.3333, 0.4324], ["Si", 0.6667, 0.6667, 0.4324], ["Si", 0.8333, 0.0, 0.4324], ["Si", 0.6667, 0.1667, 0.4324], ["Si", 0.8333, 0.5, 0.4324], ["Si", 0.0, 0.8333, 0.4324], ["Si", 0.0, 0.3333, 0.4324], ["C", 1.0, 0.5, 0.4188], ["C", 0.1667, 0.8333, 0.4188], ["C", 0.0, 0.0, 0.4188], ["C", 0.1667, 0.3333, 0.4188], ["C", 0.3333, 0.6667, 0.4188], ["C", 0.3333, 0.1667, 0.4188], ["C", 0.5, 0.5, 0.4188], ["C", 0.6667, 0.8333, 0.4188], ["C", 0.5, 1.0, 0.4188], ["C", 0.6667, 0.3333, 0.4188], ["C", 0.8333, 0.6667, 0.4188], ["C", 0.8333, 0.1667, 0.4188], ["Si", 1.0, 0.5, 0.3776], ["Si", 0.1667, 0.8333, 0.3776], ["Si", 0.0, 0.0, 0.3776], ["Si", 0.1667, 0.3333, 0.3776], ["Si", 0.3333, 0.6667, 0.3776], ["Si", 0.3333, 0.1667, 0.3776], ["Si", 0.5, 0.5, 0.3776], ["Si", 0.6667, 0.8333, 0.3776], ["Si", 0.5, 1.0, 0.3776], ["Si", 0.6667, 0.3333, 0.3776], ["Si", 0.8333, 0.6667, 0.3776], ["Si", 0.8333, 0.1667, 0.3776], ["C", 0.1667, 0.6667, 0.3638], ["C", 0.3333, 0.0, 0.3638], ["C", 0.1667, 0.1667, 0.3638], ["C", 0.3333, 0.5, 0.3638], ["C", 0.5, 0.8333, 0.3638], ["C", 0.5, 0.3333, 0.3638], ["C", 0.6667, 0.6667, 0.3638], ["C", 0.8333, 0.0, 0.3638], ["C", 0.6667, 0.1667, 0.3638], ["C", 0.8333, 0.5, 0.3638], ["C", 0.0, 0.8333, 0.3638], ["C", 0.0, 0.3333, 0.3638], ["H", 0.1667, 0.6667, 0.3405], ["H", 0.3333, 0.0, 0.3405], ["H", 0.1667, 0.1667, 0.3405], ["H", 0.3333, 0.5, 0.3405], ["H", 0.5, 0.8333, 0.3405], ["H", 0.5, 0.3333, 0.3405], ["H", 0.6667, 0.6667, 0.3405], ["H", 0.8333, 0.0, 0.3405], ["H", 0.6667, 0.1667, 0.3405], ["H", 0.8333, 0.5, 0.3405], ["H", 0.0, 0.8333, 0.3405], ["H", 0.0, 0.3333, 0.3405], ["Si", 0.008, 0.5066, 0.998], ["Si", 0.1709, 0.8402, 0.9995], ["Si", 0.0012, 0.0055, 0.9985], ["Si", 0.1724, 0.3411, 0.9981], ["Si", 0.3376, 0.6716, 0.0005], ["Si", 0.34, 0.1739, 0.9994], ["Si", 0.511, 0.5102, 0.9972], ["Si", 0.6731, 0.8421, 0.0006], ["Si", 0.5011, 0.0049, 0.0002], ["Si", 0.6743, 0.3478, 0.9966], ["Si", 0.843, 0.6773, 0.0008], ["Si", 0.8383, 0.1729, 0.9988], ["C", 0.1717, 0.6727, 0.0136], ["C", 0.3375, 0.0057, 0.0146], ["C", 0.1704, 0.1727, 0.0124], ["C", 0.3408, 0.5062, 0.0129], ["C", 0.5035, 0.8387, 0.0139], ["C", 0.5059, 0.3419, 0.0128], ["C", 0.6721, 0.6748, 0.014], ["C", 0.8366, 0.0063, 0.0146], ["C", 0.6693, 0.1745, 0.0117], ["C", 0.8412, 0.5065, 0.0133], ["C", 0.0072, 0.8428, 0.0141], ["C", 0.0044, 0.3386, 0.0132], ["Si", 0.167, 0.6673, 0.0544], ["Si", 0.334, 0.0009, 0.0548], ["Si", 0.167, 0.1678, 0.0538], ["Si", 0.3349, 0.5006, 0.0541], ["Si", 0.5004, 0.834, 0.0549], ["Si", 0.5014, 0.3352, 0.0538], ["Si", 0.6671, 0.6677, 0.0545], ["Si", 0.8341, 0.001, 0.0547], ["Si", 0.6671, 0.1689, 0.0536], ["Si", 0.8347, 0.5004, 0.054], ["Si", 0.0014, 0.8352, 0.0546], ["Si", 0.0007, 0.3342, 0.054], ["C", 0.1667, 0.5, 0.0684], ["C", 0.3333, 0.8333, 0.0684], ["C", 0.1667, 1.0, 0.0684], ["C", 0.3333, 0.3333, 0.0684], ["C", 0.5, 0.6667, 0.0684], ["C", 0.5, 0.1667, 0.0684], ["C", 0.6667, 0.5, 0.0684], ["C", 0.8333, 0.8333, 0.0684], ["C", 0.6667, 1.0, 0.0684], ["C", 0.8333, 0.3333, 0.0684], ["C", 0.0, 0.6667, 0.0684], ["C", 0.0, 0.1667, 0.0684], ["Si", 0.1667, 0.5, 0.1097], ["Si", 0.3333, 0.8333, 0.1097], ["Si", 0.1667, 1.0, 0.1097], ["Si", 0.3333, 0.3333, 0.1097], ["Si", 0.5, 0.6667, 0.1097], ["Si", 0.5, 0.1667, 0.1097], ["Si", 0.6667, 0.5, 0.1097], ["Si", 0.8333, 0.8333, 0.1097], ["Si", 0.6667, 1.0, 0.1097], ["Si", 0.8333, 0.3333, 0.1097], ["Si", 0.0, 0.6667, 0.1097], ["Si", 0.0, 0.1667, 0.1097], ["C", 0.1667, 0.6667, 0.1234], ["C", 0.3333, 0.0, 0.1234], ["C", 0.1667, 0.1667, 0.1234], ["C", 0.3333, 0.5, 0.1234], ["C", 0.5, 0.8333, 0.1234], ["C", 0.5, 0.3333, 0.1234], ["C", 0.6667, 0.6667, 0.1234], ["C", 0.8333, 0.0, 0.1234], ["C", 0.6667, 0.1667, 0.1234], ["C", 0.8333, 0.5, 0.1234], ["C", 0.0, 0.8333, 0.1234], ["C", 0.0, 0.3333, 0.1234], ["Si", 0.1667, 0.6667, 0.1645], ["Si", 0.3333, 0.0, 0.1645], ["Si", 0.1667, 0.1667, 0.1645], ["Si", 0.3333, 0.5, 0.1645], ["Si", 0.5, 0.8333, 0.1645], ["Si", 0.5, 0.3333, 0.1645], ["Si", 0.6667, 0.6667, 0.1645], ["Si", 0.8333, 0.0, 0.1645], ["Si", 0.6667, 0.1667, 0.1645], ["Si", 0.8333, 0.5, 0.1645], ["Si", 0.0, 0.8333, 0.1645], ["Si", 0.0, 0.3333, 0.1645], ["C", 1.0, 0.5, 0.1781], ["C", 0.1667, 0.8333, 0.1781], ["C", 0.0, 0.0, 0.1781], ["C", 0.1667, 0.3333, 0.1781], ["C", 0.3333, 0.6667, 0.1781], ["C", 0.3333, 0.1667, 0.1781], ["C", 0.5, 0.5, 0.1781], ["C", 0.6667, 0.8333, 0.1781], ["C", 0.5, 1.0, 0.1781], ["C", 0.6667, 0.3333, 0.1781], ["C", 0.8333, 0.6667, 0.1781], ["C", 0.8333, 0.1667, 0.1781], ["Si", 1.0, 0.5, 0.2194], ["Si", 0.1667, 0.8333, 0.2194], ["Si", 0.0, 0.0, 0.2194], ["Si", 0.1667, 0.3333, 0.2194], ["Si", 0.3333, 0.6667, 0.2194], ["Si", 0.3333, 0.1667, 0.2194], ["Si", 0.5, 0.5, 0.2194], ["Si", 0.6667, 0.8333, 0.2194], ["Si", 0.5, 1.0, 0.2194], ["Si", 0.6667, 0.3333, 0.2194], ["Si", 0.8333, 0.6667, 0.2194], ["Si", 0.8333, 0.1667, 0.2194], ["C", 0.1667, 0.6667, 0.2331], ["C", 0.3333, 0.0, 0.2331], ["C", 0.1667, 0.1667, 0.2331], ["C", 0.3333, 0.5, 0.2331], ["C", 0.5, 0.8333, 0.2331], ["C", 0.5, 0.3333, 0.2331], ["C", 0.6667, 0.6667, 0.2331], ["C", 0.8333, 0.0, 0.2331], ["C", 0.6667, 0.1667, 0.2331], ["C", 0.8333, 0.5, 0.2331], ["C", 0.0, 0.8333, 0.2331], ["C", 0.0, 0.3333, 0.2331], ["H", 0.1667, 0.6667, 0.2564], ["H", 0.3333, 0.0, 0.2564], ["H", 0.1667, 0.1667, 0.2564], ["H", 0.3333, 0.5, 0.2564], ["H", 0.5, 0.8333, 0.2564], ["H", 0.5, 0.3333, 0.2564], ["H", 0.6667, 0.6667, 0.2564], ["H", 0.8333, 0.0, 0.2564], ["H", 0.6667, 0.1667, 0.2564], ["H", 0.8333, 0.5, 0.2564], ["H", 0.0, 0.8333, 0.2564], ["H", 0.0, 0.3333, 0.2564], ["Al", 0.9634, 0.3078, 0.6526], ["O", 0.1191, 0.3029, 0.741], ["O", 0.579, 0.3233, 0.7214], ["O", 0.7825, 0.7667, 0.6718], ["Ge", 0.1433, 0.3159, 0.7042], ["O", 0.1094, 0.8624, 0.8203], ["O", 0.8432, 0.1688, 0.748], ["O", 0.8371, 0.1627, 0.964], ["O", 0.6035, 0.234, 0.8849], ["O", 0.5321, 0.7257, 0.8673], ["Ge", 0.9089, 0.7721, 0.8916], ["Al", 0.3133, 0.9512, 0.6584], ["O", 0.6447, 0.4938, 0.7804], ["O", 0.0413, 0.943, 0.9022], ["Al", 0.6769, 0.9024, 0.8815], ["O", 0.9275, 0.6836, 0.7825], ["Al", 0.6337, 0.1579, 0.6552], ["O", 0.1171, 0.3108, 0.6343], ["Al", 0.3275, 0.6488, 0.6705], ["O", 0.2567, 0.4413, 0.8569], ["O", 0.1851, 0.8284, 0.6319], ["O", 0.383, 0.3695, 0.7566], ["O", 0.5519, 0.4855, 0.8612], ["Al", 0.4865, 0.1364, 0.7151], ["O", 0.7898, 0.8116, 0.8689], ["Al", 0.8463, 0.0245, 0.9453], ["O", 0.7854, 0.3203, 0.677], ["O", 0.2099, 0.2186, 0.6868], ["O", 0.2796, 0.7411, 0.8627], ["O", 0.6865, 0.3812, 0.962], ["Al", 0.5122, 0.7587, 0.7849], ["O", 0.6217, 0.9513, 0.7861], ["Al", 0.7642, 0.9803, 0.8114], ["O", 0.6162, 0.0865, 0.7274], ["Ge", 0.7625, 0.4028, 0.8722], ["Al", 0.1639, 0.5395, 0.8024], ["O", 0.4664, 0.1047, 0.6776], ["O", 0.5216, 0.7095, 0.6803], ["O", 0.4859, 0.8212, 0.9106], ["Al", 0.9995, 0.2878, 0.7697], ["O", 0.3368, 0.6629, 0.7938], ["O", 0.6367, 0.7273, 0.762], ["O", 0.3377, 0.0199, 0.8517], ["Al", 0.327, 0.0057, 0.9484], ["O", 0.1652, 0.1109, 0.7852], ["O", 0.3244, 0.6597, 0.6335], ["Al", 0.7523, 0.6897, 0.7901], ["O", 0.866, 0.1802, 0.8026], ["O", 0.2092, 0.4881, 0.6885], ["O", 0.4414, 0.767, 0.7368], ["Al", 0.6974, 0.8804, 0.6682], ["O", 0.7792, 0.9874, 0.9111], ["Al", 0.9598, 0.7692, 0.6646], ["O", 0.3461, 0.676, 0.9636], ["O", 0.7308, 0.0262, 0.8478], ["Al", 0.6678, 0.1126, 0.766], ["O", 0.8462, 0.6849, 0.9664], ["Ge", 0.9818, 0.5958, 0.7568], ["Ge", 0.3676, 0.3668, 0.8539], ["Al", 0.963, 0.674, 0.8242], ["O", 0.007, 0.7283, 0.8658], ["O", 0.3456, 0.0105, 0.9118], ["O", 0.6859, 0.0384, 0.6755], ["O", 0.7778, 0.6325, 0.8272], ["Ge", 0.4184, 0.1205, 0.8823], ["O", 0.4913, 0.0096, 0.6321], ["Al", 0.1023, 0.3828, 0.882], ["O", 0.4025, 0.3255, 0.817], ["O", 0.1837, 0.8538, 0.9646], ["O", 0.1561, 0.361, 0.7967], ["O", 0.9328, 0.3374, 0.8649], ["Al", 0.108, 0.1074, 0.8839], ["O", 0.8818, 0.9101, 0.8014], ["Al", 0.8191, 0.4797, 0.6502], ["O", 0.9991, 0.0021, 0.6343], ["Ge", 0.0659, 0.9994, 0.8144], ["O", 0.0213, 0.4676, 0.773], ["O", 0.5977, 0.2127, 0.7797], ["O", 0.5423, 0.5292, 0.9624], ["Ge", 0.778, 0.1028, 0.7105], ["O", 0.6659, 0.8519, 0.6316], ["O", 0.303, 0.1331, 0.6342], ["Al", 0.6166, 0.3444, 0.8032], ["O", 0.7433, 0.912, 0.7119], ["Al", 0.8191, 0.2222, 0.8378], ["O", 0.3475, 0.1611, 0.9647], ["O", 0.2119, 0.5356, 0.9075], ["Al", 0.154, 0.0953, 0.658], ["O", 0.5115, 0.5282, 0.6361], ["O", 0.6665, 0.8627, 0.9646], ["O", 0.9546, 0.2208, 0.6894], ["Al", 0.5032, 0.8365, 0.9474], ["O", 0.1854, 0.367, 0.9634], ["O", 0.8301, 0.501, 0.7363], ["Ge", 0.3087, 0.8186, 0.7236], ["O", 0.6249, 0.7382, 0.8138], ["O", 0.1385, 0.6986, 0.7367], ["Al", 0.7618, 0.4433, 0.7019], ["Al", 0.3633, 0.6867, 0.8859], ["O", 0.7781, 0.6261, 0.9116], ["O", 0.8604, 0.6531, 0.6312], ["Al", 0.1836, 0.512, 0.9459], ["Ge", 0.6448, 0.6675, 0.8485], ["O", 0.3425, 0.9887, 0.7328], ["O", 0.0755, 0.2314, 0.8998], ["O", 0.3188, 0.225, 0.88], ["O", 0.0386, 0.5166, 0.9633], ["O", 0.7199, 0.3223, 0.8317], ["Ge", 0.6095, 0.5941, 0.6699], ["O", 0.9779, 0.0033, 0.9639], ["O", 0.061, 0.5866, 0.8236], ["O", 0.5859, 0.5789, 0.7156], ["O", 0.0766, 0.0952, 0.8454], ["O", 0.3145, 0.8013, 0.6846], ["Al", 0.2012, 0.8369, 0.8529], ["Al", 0.5603, 0.4432, 0.7449], ["Ge", 0.5908, 0.7452, 0.7251], ["O", 0.1286, 0.93, 0.6744], ["O", 0.9206, 0.6019, 0.6808], ["O", 0.8152, 0.1756, 0.6315], ["O", 0.4786, 0.9795, 0.9639], ["Ge", 0.2778, 0.299, 0.7866], ["Al", 0.7071, 0.5468, 0.9467], ["O", 0.6576, 0.4628, 0.6726], ["O", 0.9726, 0.4676, 0.6332], ["O", 0.6722, 0.3204, 0.6304]]}, "structure_after_r2scan": {"lattice_angstrom": [[9.228, 5.328, 0.0], [-9.228, 5.328, 0.0], [0.0, 0.0, 45.908]], "sites_fractional": [["Si", 0.9937, 0.4909, 0.5969], ["Si", 0.1683, 0.8286, 0.597], ["Si", 0.9959, 0.9973, 0.5986], ["Si", 0.1543, 0.3258, 0.5994], ["Si", 0.328, 0.6604, 0.5988], ["Si", 0.3243, 0.1576, 0.5986], ["Si", 0.4997, 0.501, 0.6002], ["Si", 0.6634, 0.833, 0.5975], ["Si", 0.4936, 0.9946, 0.5963], ["Si", 0.6602, 0.3246, 0.5953], ["Si", 0.8358, 0.6633, 0.5963], ["Si", 0.8254, 0.162, 0.5961], ["C", 0.1608, 0.6581, 0.5836], ["C", 0.3295, 0.9967, 0.5825], ["C", 0.1616, 0.1636, 0.5843], ["C", 0.3284, 0.4929, 0.5856], ["C", 0.4935, 0.827, 0.5836], ["C", 0.493, 0.3293, 0.5853], ["C", 0.666, 0.6644, 0.5846], ["C", 0.8305, 0.9972, 0.5835], ["C", 0.6597, 0.1592, 0.5818], ["C", 0.8286, 0.4937, 0.5826], ["C", 0.9998, 0.8317, 0.5839], ["C", 0.9938, 0.3277, 0.5826], ["Si", 0.1659, 0.6651, 0.5426], ["Si", 0.333, 1.0, 0.5421], ["Si", 0.1661, 0.1667, 0.543], ["Si", 0.3326, 0.4985, 0.5435], ["Si", 0.4987, 0.8322, 0.5426], ["Si", 0.4982, 0.3329, 0.5431], ["Si", 0.6665, 0.6663, 0.5429], ["Si", 0.8336, 1.0, 0.5425], ["Si", 0.6657, 0.1653, 0.5416], ["Si", 0.8331, 0.4992, 0.5419], ["Si", 0.0006, 0.8339, 0.5426], ["Si", 0.9996, 0.3328, 0.5421], ["C", 0.1667, 0.5, 0.5285], ["C", 0.3333, 0.8333, 0.5285], ["C", 0.1667, 1.0, 0.5285], ["C", 0.3333, 0.3333, 0.5285], ["C", 0.5, 0.6667, 0.5285], ["C", 0.5, 0.1667, 0.5285], ["C", 0.6667, 0.5, 0.5285], ["C", 0.8333, 0.8333, 0.5285], ["C", 0.6667, 1.0, 0.5285], ["C", 0.8333, 0.3333, 0.5285], ["C", 0.0, 0.6667, 0.5285], ["C", 0.0, 0.1667, 0.5285], ["Si", 0.1667, 0.5, 0.4872], ["Si", 0.3333, 0.8333, 0.4872], ["Si", 0.1667, 1.0, 0.4872], ["Si", 0.3333, 0.3333, 0.4872], ["Si", 0.5, 0.6667, 0.4872], ["Si", 0.5, 0.1667, 0.4872], ["Si", 0.6667, 0.5, 0.4872], ["Si", 0.8333, 0.8333, 0.4872], ["Si", 0.6667, 1.0, 0.4872], ["Si", 0.8333, 0.3333, 0.4872], ["Si", 0.0, 0.6667, 0.4872], ["Si", 0.0, 0.1667, 0.4872], ["C", 0.1667, 0.6667, 0.4735], ["C", 0.3333, 0.0, 0.4735], ["C", 0.1667, 0.1667, 0.4735], ["C", 0.3333, 0.5, 0.4735], ["C", 0.5, 0.8333, 0.4735], ["C", 0.5, 0.3333, 0.4735], ["C", 0.6667, 0.6667, 0.4735], ["C", 0.8333, 0.0, 0.4735], ["C", 0.6667, 0.1667, 0.4735], ["C", 0.8333, 0.5, 0.4735], ["C", 0.0, 0.8333, 0.4735], ["C", 0.0, 0.3333, 0.4735], ["Si", 0.1667, 0.6667, 0.4324], ["Si", 0.3333, 0.0, 0.4324], ["Si", 0.1667, 0.1667, 0.4324], ["Si", 0.3333, 0.5, 0.4324], ["Si", 0.5, 0.8333, 0.4324], ["Si", 0.5, 0.3333, 0.4324], ["Si", 0.6667, 0.6667, 0.4324], ["Si", 0.8333, 0.0, 0.4324], ["Si", 0.6667, 0.1667, 0.4324], ["Si", 0.8333, 0.5, 0.4324], ["Si", 0.0, 0.8333, 0.4324], ["Si", 0.0, 0.3333, 0.4324], ["C", 1.0, 0.5, 0.4188], ["C", 0.1667, 0.8333, 0.4188], ["C", 0.0, 0.0, 0.4188], ["C", 0.1667, 0.3333, 0.4188], ["C", 0.3333, 0.6667, 0.4188], ["C", 0.3333, 0.1667, 0.4188], ["C", 0.5, 0.5, 0.4188], ["C", 0.6667, 0.8333, 0.4188], ["C", 0.5, 1.0, 0.4188], ["C", 0.6667, 0.3333, 0.4188], ["C", 0.8333, 0.6667, 0.4188], ["C", 0.8333, 0.1667, 0.4188], ["Si", 1.0, 0.5, 0.3776], ["Si", 0.1667, 0.8333, 0.3776], ["Si", 0.0, 0.0, 0.3776], ["Si", 0.1667, 0.3333, 0.3776], ["Si", 0.3333, 0.6667, 0.3776], ["Si", 0.3333, 0.1667, 0.3776], ["Si", 0.5, 0.5, 0.3776], ["Si", 0.6667, 0.8333, 0.3776], ["Si", 0.5, 1.0, 0.3776], ["Si", 0.6667, 0.3333, 0.3776], ["Si", 0.8333, 0.6667, 0.3776], ["Si", 0.8333, 0.1667, 0.3776], ["C", 0.1667, 0.6667, 0.3638], ["C", 0.3333, 0.0, 0.3638], ["C", 0.1667, 0.1667, 0.3638], ["C", 0.3333, 0.5, 0.3638], ["C", 0.5, 0.8333, 0.3638], ["C", 0.5, 0.3333, 0.3638], ["C", 0.6667, 0.6667, 0.3638], ["C", 0.8333, 0.0, 0.3638], ["C", 0.6667, 0.1667, 0.3638], ["C", 0.8333, 0.5, 0.3638], ["C", 0.0, 0.8333, 0.3638], ["C", 0.0, 0.3333, 0.3638], ["H", 0.1667, 0.6667, 0.3405], ["H", 0.3333, 0.0, 0.3405], ["H", 0.1667, 0.1667, 0.3405], ["H", 0.3333, 0.5, 0.3405], ["H", 0.5, 0.8333, 0.3405], ["H", 0.5, 0.3333, 0.3405], ["H", 0.6667, 0.6667, 0.3405], ["H", 0.8333, 0.0, 0.3405], ["H", 0.6667, 0.1667, 0.3405], ["H", 0.8333, 0.5, 0.3405], ["H", 0.0, 0.8333, 0.3405], ["H", 0.0, 0.3333, 0.3405], ["Si", 0.0088, 0.506, 0.9977], ["Si", 0.1703, 0.8382, 0.9996], ["Si", 0.0012, 0.0042, 0.9983], ["Si", 0.1733, 0.3398, 0.998], ["Si", 0.3375, 0.67, 0.0003], ["Si", 0.3394, 0.1716, 0.999], ["Si", 0.5108, 0.5083, 0.9972], ["Si", 0.672, 0.84, 0.0005], ["Si", 0.5008, 0.0027, 0.0], ["Si", 0.6742, 0.3453, 0.9965], ["Si", 0.8423, 0.6757, 0.0004], ["Si", 0.8387, 0.1717, 0.9983], ["C", 0.1707, 0.6701, 0.0136], ["C", 0.3365, 0.0033, 0.0144], ["C", 0.1692, 0.1702, 0.0122], ["C", 0.3397, 0.5038, 0.0129], ["C", 0.5023, 0.8363, 0.0138], ["C", 0.5039, 0.3383, 0.0127], ["C", 0.6709, 0.6723, 0.0138], ["C", 0.8353, 0.0039, 0.0144], ["C", 0.6684, 0.1718, 0.0115], ["C", 0.8401, 0.5035, 0.0131], ["C", 0.0053, 0.8399, 0.014], ["C", 0.003, 0.3359, 0.0131], ["Si", 0.1673, 0.6674, 0.0545], ["Si", 0.3343, 0.001, 0.0548], ["Si", 0.1674, 0.1677, 0.0538], ["Si", 0.3353, 0.5008, 0.0541], ["Si", 0.5004, 0.8339, 0.0548], ["Si", 0.5014, 0.3349, 0.0539], ["Si", 0.6675, 0.6679, 0.0545], ["Si", 0.8344, 0.0011, 0.0547], ["Si", 0.6674, 0.1686, 0.0537], ["Si", 0.8351, 0.5006, 0.054], ["Si", 0.0014, 0.8352, 0.0546], ["Si", 0.0008, 0.3342, 0.054], ["C", 0.1667, 0.5, 0.0684], ["C", 0.3333, 0.8333, 0.0684], ["C", 0.1667, 1.0, 0.0684], ["C", 0.3333, 0.3333, 0.0684], ["C", 0.5, 0.6667, 0.0684], ["C", 0.5, 0.1667, 0.0684], ["C", 0.6667, 0.5, 0.0684], ["C", 0.8333, 0.8333, 0.0684], ["C", 0.6667, 1.0, 0.0684], ["C", 0.8333, 0.3333, 0.0684], ["C", 0.0, 0.6667, 0.0684], ["C", 0.0, 0.1667, 0.0684], ["Si", 0.1667, 0.5, 0.1097], ["Si", 0.3333, 0.8333, 0.1097], ["Si", 0.1667, 1.0, 0.1097], ["Si", 0.3333, 0.3333, 0.1097], ["Si", 0.5, 0.6667, 0.1097], ["Si", 0.5, 0.1667, 0.1097], ["Si", 0.6667, 0.5, 0.1097], ["Si", 0.8333, 0.8333, 0.1097], ["Si", 0.6667, 1.0, 0.1097], ["Si", 0.8333, 0.3333, 0.1097], ["Si", 0.0, 0.6667, 0.1097], ["Si", 0.0, 0.1667, 0.1097], ["C", 0.1667, 0.6667, 0.1234], ["C", 0.3333, 0.0, 0.1234], ["C", 0.1667, 0.1667, 0.1234], ["C", 0.3333, 0.5, 0.1234], ["C", 0.5, 0.8333, 0.1234], ["C", 0.5, 0.3333, 0.1234], ["C", 0.6667, 0.6667, 0.1234], ["C", 0.8333, 0.0, 0.1234], ["C", 0.6667, 0.1667, 0.1234], ["C", 0.8333, 0.5, 0.1234], ["C", 0.0, 0.8333, 0.1234], ["C", 0.0, 0.3333, 0.1234], ["Si", 0.1667, 0.6667, 0.1645], ["Si", 0.3333, 0.0, 0.1645], ["Si", 0.1667, 0.1667, 0.1645], ["Si", 0.3333, 0.5, 0.1645], ["Si", 0.5, 0.8333, 0.1645], ["Si", 0.5, 0.3333, 0.1645], ["Si", 0.6667, 0.6667, 0.1645], ["Si", 0.8333, 0.0, 0.1645], ["Si", 0.6667, 0.1667, 0.1645], ["Si", 0.8333, 0.5, 0.1645], ["Si", 0.0, 0.8333, 0.1645], ["Si", 0.0, 0.3333, 0.1645], ["C", 1.0, 0.5, 0.1781], ["C", 0.1667, 0.8333, 0.1781], ["C", 0.0, 0.0, 0.1781], ["C", 0.1667, 0.3333, 0.1781], ["C", 0.3333, 0.6667, 0.1781], ["C", 0.3333, 0.1667, 0.1781], ["C", 0.5, 0.5, 0.1781], ["C", 0.6667, 0.8333, 0.1781], ["C", 0.5, 1.0, 0.1781], ["C", 0.6667, 0.3333, 0.1781], ["C", 0.8333, 0.6667, 0.1781], ["C", 0.8333, 0.1667, 0.1781], ["Si", 1.0, 0.5, 0.2194], ["Si", 0.1667, 0.8333, 0.2194], ["Si", 0.0, 0.0, 0.2194], ["Si", 0.1667, 0.3333, 0.2194], ["Si", 0.3333, 0.6667, 0.2194], ["Si", 0.3333, 0.1667, 0.2194], ["Si", 0.5, 0.5, 0.2194], ["Si", 0.6667, 0.8333, 0.2194], ["Si", 0.5, 1.0, 0.2194], ["Si", 0.6667, 0.3333, 0.2194], ["Si", 0.8333, 0.6667, 0.2194], ["Si", 0.8333, 0.1667, 0.2194], ["C", 0.1667, 0.6667, 0.2331], ["C", 0.3333, 0.0, 0.2331], ["C", 0.1667, 0.1667, 0.2331], ["C", 0.3333, 0.5, 0.2331], ["C", 0.5, 0.8333, 0.2331], ["C", 0.5, 0.3333, 0.2331], ["C", 0.6667, 0.6667, 0.2331], ["C", 0.8333, 0.0, 0.2331], ["C", 0.6667, 0.1667, 0.2331], ["C", 0.8333, 0.5, 0.2331], ["C", 0.0, 0.8333, 0.2331], ["C", 0.0, 0.3333, 0.2331], ["H", 0.1667, 0.6667, 0.2564], ["H", 0.3333, 0.0, 0.2564], ["H", 0.1667, 0.1667, 0.2564], ["H", 0.3333, 0.5, 0.2564], ["H", 0.5, 0.8333, 0.2564], ["H", 0.5, 0.3333, 0.2564], ["H", 0.6667, 0.6667, 0.2564], ["H", 0.8333, 0.0, 0.2564], ["H", 0.6667, 0.1667, 0.2564], ["H", 0.8333, 0.5, 0.2564], ["H", 0.0, 0.8333, 0.2564], ["H", 0.0, 0.3333, 0.2564], ["Al", 0.9587, 0.3019, 0.6532], ["O", 0.1131, 0.2899, 0.7413], ["O", 0.5758, 0.3097, 0.7214], ["O", 0.7755, 0.7551, 0.6722], ["Ge", 0.1357, 0.3024, 0.7045], ["O", 0.1011, 0.8444, 0.8208], ["O", 0.8356, 0.1472, 0.749], ["O", 0.8367, 0.1583, 0.9635], ["O", 0.5958, 0.2105, 0.8861], ["O", 0.5243, 0.7062, 0.8684], ["Ge", 0.9026, 0.7574, 0.8915], ["Al", 0.3123, 0.9414, 0.6587], ["O", 0.6345, 0.4738, 0.7811], ["O", 0.0353, 0.9272, 0.9026], ["Al", 0.6674, 0.8859, 0.8825], ["O", 0.9178, 0.665, 0.7832], ["Al", 0.6334, 0.1498, 0.6549], ["O", 0.1125, 0.3071, 0.6343], ["Al", 0.3205, 0.6357, 0.6705], ["O", 0.2443, 0.4177, 0.856], ["O", 0.1892, 0.825, 0.6315], ["O", 0.3743, 0.3427, 0.7565], ["O", 0.5414, 0.4647, 0.8613], ["Al", 0.4815, 0.1223, 0.7155], ["O", 0.7823, 0.7954, 0.8693], ["Al", 0.8439, 0.0179, 0.9451], ["O", 0.7861, 0.3138, 0.6764], ["O", 0.204, 0.2072, 0.687], ["O", 0.2734, 0.7254, 0.8627], ["O", 0.6836, 0.3747, 0.9619], ["Al", 0.5051, 0.7396, 0.7862], ["O", 0.6134, 0.9324, 0.787], ["Al", 0.7566, 0.9638, 0.8123], ["O", 0.6105, 0.0729, 0.728], ["Ge", 0.7522, 0.3822, 0.8735], ["Al", 0.1558, 0.5189, 0.8029], ["O", 0.4639, 0.0938, 0.6779], ["O", 0.5136, 0.6945, 0.6804], ["O", 0.4858, 0.8159, 0.9101], ["Al", 0.9915, 0.2692, 0.7701], ["O", 0.3288, 0.6394, 0.7938], ["O", 0.6292, 0.7105, 0.7627], ["O", 0.3328, 0.0029, 0.8517], ["Al", 0.3233, 0.9992, 0.9486], ["O", 0.1539, 0.0898, 0.7855], ["O", 0.3214, 0.6524, 0.6337], ["Al", 0.7424, 0.6692, 0.7911], ["O", 0.8568, 0.163, 0.8035], ["O", 0.2003, 0.4746, 0.6884], ["O", 0.4337, 0.7514, 0.7369], ["Al", 0.6882, 0.867, 0.6686], ["O", 0.7769, 0.9749, 0.9111], ["Al", 0.9528, 0.7599, 0.6655], ["O", 0.3456, 0.6725, 0.9632], ["O", 0.7203, 0.0079, 0.8484], ["Al", 0.6594, 0.0943, 0.767], ["O", 0.8428, 0.6783, 0.966], ["Ge", 0.9752, 0.5789, 0.7578], ["Ge", 0.3577, 0.346, 0.8538], ["Al", 0.9546, 0.6553, 0.8247], ["O", 0.0002, 0.7114, 0.8663], ["O", 0.3349, 0.9929, 0.912], ["O", 0.6813, 0.0275, 0.676], ["O", 0.77, 0.6143, 0.8281], ["Ge", 0.4106, 0.1023, 0.8825], ["O", 0.4909, 0.0052, 0.6319], ["Al", 0.0958, 0.3675, 0.8821], ["O", 0.3941, 0.3026, 0.8171], ["O", 0.1813, 0.8479, 0.9648], ["O", 0.148, 0.3402, 0.7968], ["O", 0.9233, 0.3197, 0.8656], ["Al", 0.0999, 0.0916, 0.8845], ["O", 0.8722, 0.8918, 0.8023], ["Al", 0.8164, 0.4736, 0.6503], ["O", 0.997, 0.9984, 0.6343], ["Ge", 0.0564, 0.9802, 0.815], ["O", 0.0122, 0.4482, 0.7736], ["O", 0.5865, 0.1924, 0.7805], ["O", 0.5393, 0.5235, 0.9624], ["Ge", 0.7715, 0.0875, 0.7113], ["O", 0.6627, 0.845, 0.6319], ["O", 0.3006, 0.1299, 0.634], ["Al", 0.6014, 0.3224, 0.8041], ["O", 0.7335, 0.8959, 0.7124], ["Al", 0.8075, 0.2039, 0.8385], ["O", 0.3453, 0.1561, 0.9643], ["O", 0.2098, 0.5241, 0.9073], ["Al", 0.1515, 0.0863, 0.6579], ["O", 0.5097, 0.5195, 0.636], ["O", 0.6646, 0.8596, 0.9644], ["O", 0.9476, 0.2083, 0.69], ["Al", 0.5019, 0.8337, 0.9471], ["O", 0.1845, 0.3629, 0.9633], ["O", 0.8262, 0.4887, 0.7364], ["Ge", 0.3021, 0.8037, 0.7241], ["O", 0.6148, 0.7152, 0.8146], ["O", 0.1354, 0.6843, 0.7388], ["Al", 0.7583, 0.4322, 0.702], ["Al", 0.3594, 0.6765, 0.8864], ["O", 0.7705, 0.6118, 0.9114], ["O", 0.8593, 0.6486, 0.6316], ["Al", 0.1834, 0.5075, 0.9458], ["Ge", 0.637, 0.6481, 0.8495], ["O", 0.3351, 0.9743, 0.7324], ["O", 0.071, 0.218, 0.9004], ["O", 0.311, 0.2064, 0.8804], ["O", 0.0381, 0.5122, 0.963], ["O", 0.7064, 0.3019, 0.8328], ["Ge", 0.603, 0.5819, 0.6703], ["O", 0.977, 0.9995, 0.9638], ["O", 0.0544, 0.5697, 0.8237], ["O", 0.5762, 0.5627, 0.7161], ["O", 0.0698, 0.0772, 0.8461], ["O", 0.3075, 0.7874, 0.6849], ["Al", 0.194, 0.8205, 0.8531], ["Al", 0.5531, 0.4254, 0.7453], ["Ge", 0.5831, 0.7293, 0.726], ["O", 0.1243, 0.9198, 0.674], ["O", 0.9158, 0.5935, 0.6813], ["O", 0.8112, 0.1704, 0.6316], ["O", 0.477, 0.9759, 0.9636], ["Ge", 0.2686, 0.2772, 0.7865], ["Al", 0.7027, 0.5392, 0.9467], ["O", 0.6536, 0.4529, 0.673], ["O", 0.9699, 0.463, 0.6332], ["O", 0.6698, 0.3159, 0.6305]]}, "definitions": "The barrier for holes is the channel's valence edge less the insulator's, and that for electrons is the insulator's conduction edge less the channel's. By our own rule, the glass's valence edge passes over one filled level for every 20 anions, which in oxides usually puts it 0.2 to 0.7 eV under the highest, and with nitrogen can put it further. Its conduction edge passes over up to as many empty levels that are spread over fewer than ten atoms.", "run_times": ["r²SCAN and HSE06 on the channel's crystal (8 atoms): 8 s on 16 vCPUs (Intel Xeon).", "melt, quench and vibrations of the glass with PET-MAD, 6 runs (122 atoms): 4,022 to 5,899 s each on 4 vCPUs (AMD EPYC).", "r²SCAN relaxation of the glass in the DFT code, 5 runs (122 atoms): 102 to 635 s each on 16 vCPUs (AMD EPYC, Intel Xeon).", "levels of the glass in the DFT code, once with HSE06 and twice with dielectric-dependent PBE0, 5 runs (122 atoms): 272 to 422 s each on 16 vCPUs (AMD EPYC).", "r²SCAN relaxation of the glass in the DFT code, with no result: 557 s on 16 vCPUs (Intel Xeon).", "melt and quench of the insulator on the channel with PET-MAD, 10 runs (294 atoms): 776 to 1,284 s each on 16 vCPUs (AMD EPYC, Intel Xeon).", "r²SCAN relaxation of the stack in the DFT code, 10 runs (390 atoms): 145 to 446 s each on 16 vCPUs (AMD EPYC, Intel Xeon)."]}